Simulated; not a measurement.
{"formula": "AgGaTe2", "space_group": "I-42d", "property": "barrier to an ion's migration", "of": {"ion": "Ag", "charge": 1, "mechanism": "vacancy", "path": "the easiest"}, "method": {"name": "HSE06 in a supercell, on paths from nudged elastic bands in the learned potential PET-MAD", "program": "Our DFT code, with UPET 0.3.1 and ASE 3.30 for the paths", "known_error": "In our tests on 21 barriers of charged defects in insulators, nearly all of them vacancies, HSE06 missed the measured one by 0.16 eV on average and was too low in 17, where r²SCAN missed by 0.13 eV."}, "notes": ["The barrier is the least energy, above the lowest form of one isolated vacancy, at which the hops that were found join into an endless path. The energy to make the vacancy, its binding to other defects, and zero-point motion are left out.", "The supercell has 64 atoms and repeats every 12.7 Å, with the crystal's lattice held. The vacancy is made by removing Ag⁺, against a uniform background charge, so no polaron goes with it. The lattice is r²SCAN+rVV10's, and HSE06's own could give another barrier. Nothing is added to HSE06 for the dispersion forces that the ground state's method has. The potential has no notion of charge, so its own energies may be those of another charge.", "The potential's own figures and the size corrections come from structures that the learned potential PET-MAD relaxed and DFT didn't. The potential was trained on r²SCAN, and has no notion of charge.", "Each energy has its own size correction, for the strain between the defect and its periodic copies, which the potential finds in a cell of 320 atoms.", "HSE06 samples the supercell's whole zone with a mesh of 4 k-points.", "The search follows a limited number of forms and hops, and can miss a lower path.", "Fixed settings of the search for hops, unless a run says otherwise: BFGS relaxes the defect's forms to 0.015 eV/Å or for 150 steps, whichever comes first. Each hop is first relaxed halfway along, in up to 5 of the roomiest ways past the atoms in between. Only hops that may bear on a barrier, and a few more, get a band, by one of those ways. Another way gets one only if its middle lies below that band's top, so a lower way can be missed. A band starts with 5 to 9 images between its ends, and has springs of 1 eV/Å² and the improved tangent. FIRE moves it to 0.3 eV/Å or for 25 steps, and then, with its top image climbing and looser limits for the others, to 0.04 eV/Å or for 80 steps. A band that passes a resting place is split there. A top image that hasn't settled is then moved on its own, by BFGS. A hop is given up if its ends relax to other places, if over 0.12 eV/Å is left on its top image, or if an atom jumps over 2.2 Å between images. In a larger cell BFGS relaxes each form and saddle to 0.01 eV/Å or for 110 steps, with a saddle kept from moving along its unstable mode, or along its band if none is found. It counts as lost there if its fastest atom's distance to one of its 4 nearest neighbours changes by over 0.3 Å. Any band still running 120 minutes into the search is stopped, and so is any relaxation at 180 minutes.", "Fixed settings of the denser bands in PET-MAD: up to 12 hops that still have no saddle, and may decide the easiest path or the barrier that was asked for, get such bands from two starts, and keep the lower. Those have 7 to 35 images between their ends, whatever number the run has set, and springs of 5 eV/Å². FIRE moves them whole for up to 250 steps, and only then do their top images climb, by BFGS. They are given up 220 minutes into the search, and in this potential the search's other two limits on time are 180 minutes longer than usual.", "Fixed settings of DFT's correction of a hop: it takes up to 10 quasi-Newton steps, which start from the potential's force constants and move no atom over 0.2 Å. They end once the next is predicted to change the energy by under 0.02 eV, or 0.06 after the last that is allowed, and that change is added. A saddle whose first forces reach 0.15 eV/Å (rms) is also tested by a step off it, if any step is left. HSE06 takes its own such steps after the semilocal functional's, from that one's geometry and force constants wherever it has settled the cell.", "The values leave out spin–orbit coupling.", "The remaining notes are on the crystal's structure and ground state.", "r²SCAN+rVV10 puts Cu's and Ag's filled d levels too high, so such a compound's gap is typically 0.6 to 1.1 eV too narrow, and can close.", "With spin–orbit coupling a gap in r²SCAN+rVV10 is usually too narrow, so it needn't be nearer the real one than the gap without."], "caution": "Some of these results are doubtful; see the notes after them.", "structure": {"cell": {"a": 6.327, "c": 12.049}, "sites": [["Ag", "4a", 0, 0, 0], ["Ga", "4b", 0, 0, 0.5], ["Te", "8d", 0.2685, 0.25, 0.125]], "relaxed_in": "r²SCAN+rVV10", "starting_structure": "a measured one from the Crystallography Open Database"}, "values": {"barrier_eV": 0.59, "path_crosses_the_crystal": "in all three directions", "hops_calculated_in_DFT": [{"between": "two Ag sites", "length_Å": 4.37, "direction": "along ⟨201⟩", "saddle_above_the_lowest_form_eV": 0.59}], "neighbours_of_the_moving_ion": {"at_the_limiting_saddle": "5 Te at 2.72 to 3.18 Å and 2 Ga at 3.33 Å", "nearest_other_atom_there": "Te at 3.92 Å", "nearest_Te_there_had_they_not_moved": "2.48 to 3.32 Å", "nearest_Te_when_it_is_on_its_lattice_site": "4 at 2.77 Å"}, "size_correction_in_the_barrier_eV": -0.01, "by_the_learned_potential_alone": {"barrier_eV": 0.63, "energies_along_the_limiting_hop_without_size_correction_eV": [0.0, 0.09, 0.26, 0.46, 0.59, 0.64, 0.57, 0.44, 0.28, 0.09, 0.0], "limiting_hop_bows_by_Å": 0.9}}, "ground_state": {"method": "r²SCAN+rVV10", "program": "our DFT code", "energy_above_hull_meV_per_atom": 0, "magnetic_order": "none"}, "repeats": [{"of": "a search for hops corrected in HSE06", "report": ["Barrier for Ag by vacancies, with the same supercell's vacancy and saddle calculated again in HSE06 by VASP, and not relaxed again: 0.58 eV. VASP ran at one k-point, where it puts the saddle 0.62 eV up and our DFT code 0.62, and their difference was added to our DFT code's barrier on its mesh. The barrier includes the same −0.01 eV for the cell's size, from structures that the potential relaxed and DFT didn't. Whether the vacancy gives up its charge to the crystal's bands was tested only in our DFT code.", "Only the energies of the lowest vacancy and the limiting saddle were repeated, at one k-point, on our DFT code's structures. The hops, and any correction for the cell's size, come from structures that the potential relaxed and DFT didn't."], "run_times": {"this_calculation": ["Our DFT code, HSE06 single point, 2 runs (63 atoms, 1 k-point, charged cell): 66 to 79 s each on 32 vCPUs (AMD EPYC)."]}}], "notes_on_the_results": {"notes": ["For comparison, r²SCAN+rVV10 by our DFT code puts the limiting saddle 0.53 eV above the same form of the vacancy, with the same correction for the cell's size, where HSE06 has 0.59. r²SCAN+rVV10's forces were already small for the vacancy and the saddle, which it left as the potential had relaxed them.", "On the vacancy as the potential had relaxed it, HSE06 found forces of 0.10 eV/Å (rms), and took 1 step, which moved atoms by up to 0.03 Å. On the saddle as the potential had relaxed it, HSE06 found forces of 0.10 eV/Å (rms), and took 1 step, which moved atoms by up to 0.05 Å.", "Of 2 candidate hops, the potential has a finished band for each. With no correction for the cell's size, it has the limiting hop's top at 0.64 eV. The lowest hop that this calculation left to the potential is one of 6.33 Å along a, with its top at 1.10 eV.", "To the potential this lattice is squeezed, with a mean pressure of 1.0 GPa, which can shift its own values.", "In the supercell the potential has 0.64 eV for the saddle that limits its own easiest path, and on the same structures, with no atom moved, a second potential, PET-OMat, has 0.56 eV.", "The remaining notes are on the crystal's structure and ground state.", "Learned potentials relaxed some other structures of this formula and put them higher, and DFT didn't calculate them, so one may still be lower."]}, "run_times": {"this_property": ["Our DFT code, HSE06 single point (8 atoms, 32 k-points): 19 s on 16 vCPUs (AMD EPYC).", "Our DFT code, HSE06 single point, 4 runs (63 atoms, 4 k-points, charged cell): 88 s to 2.0 min each on 32 vCPUs (AMD EPYC), summing to 6.8 min.", "Our DFT code, r²SCAN+rVV10 single point (8 atoms, 32 k-points): 8 s on 4 vCPUs (AMD EPYC).", "Our DFT code, r²SCAN+rVV10 single point, 2 runs (63 atoms, 4 k-points, charged cell): 31 to 32 s each on 16 vCPUs (AMD EPYC).", "The learned potential PET-MAD, relaxations and nudged elastic bands for a vacancy's hops, then single points of the smaller cell in PET-OMat (63 atoms, at least 2 paths, minima and saddles relaxed again with 319 atoms): 2.8 min on 16 vCPUs (AMD EPYC).", "The learned potential PET-MAD, finite-difference Hessian to precondition DFT's steps, 2 runs (63 atoms): 42 to 43 s each on 4 vCPUs (Intel Xeon).", "Together these used 4.9 vCPU-hours."]}}